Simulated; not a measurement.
{"formula": "Ba2EuTaO6", "space_group": "R-3", "property": "surface energy and band edges", "of": {"face": "(1 0 -1 1)", "termination": "half a plane of Eu, with O at 1.10 Å beneath it as cut"}, "method": {"name": "r²SCAN on a slab, with HSE06 for the band edges that are marked so", "program": "dft"}, "notes": ["The cut leaves half of one plane on each side, and a face that ends in a whole plane can have very different values.", "The cut breaks 19.2 Ba–O (2.77 to 3.29 Å) and 9.6 Eu–O (2.29 Å) bonds per nm², for the two new faces together.", "The slab is bare and stoichiometric. A learned potential (PET-OMat) chose its cut and starting positions, from which r²SCAN relaxed it, with its middle held.", "The values leave out spin–orbit coupling.", "The remaining notes are on the crystal's structure and ground state.", "r²SCAN puts Eu's filled 4f levels too high, which narrows the gap of a compound of divalent Eu or closes it, and its volume can be 5% too small. It also binds trivalent Eu too weakly, by about 0.6 eV for each Eu atom beyond its usual error, in our test against measurement.", "Beside the open 4f shell of trivalent Ce, Eu or Yb, the gap in r²SCAN usually opens at the 4f levels, and was 4 to 8 times too narrow in our tests on five oxides.", "r²SCAN can choose the wrong magnetic order, or give one to a crystal that really has none."], "caution": "Some of these results are doubtful; see the notes after them.", "values": {"surface_energy_J_per_m2": null, "ionisation_energy_eV": null, "electron_affinity_eV": null}, "structure": {"cell": {"a": 6.053, "c": 14.617}, "sites": [["Ba", "6c", 0, 0, 0.2511], ["Eu", "3a", 0, 0, 0], ["Ta", "3b", 0, 0, 0.5], ["O", "18f", 0.0257, 0.4693, 0.2453]], "relaxed_in": "r²SCAN", "starting_structure": "a calculated one from the Materials Project", "slab": {"atoms": 120, "thickness_A": 29.6, "surface_cell": {"a": 6.05, "b": 10.35, "gamma": 90.0}}}, "ground_state": {"method": "r²SCAN", "program": "dft", "energy_above_hull_meV_per_atom": 0, "magnetic_order": "ferromagnetic", "kind_of_order_is_decided_in_this_method": false}, "notes_on_the_results": {"notes": ["The slab, or the cell that it's set against, may not have kept the crystal's state of spins and orbitals, since the slab has under a quarter of that cell's gap. So its figures are unreliable, and none is given as a value.", "The remaining notes are on the crystal's structure and ground state.", "The crystal's relaxation began in space group I4/m with 10 atoms in the primitive cell, and didn't keep that symmetry.", "Its Eu has a moment of about 6 μB, which marks it as trivalent, or nearly so. The real trivalent ion has no moment in its ground state, since its orbital moment, which is left out here, cancels its spin. r²SCAN also puts its one empty majority-spin 4f level at or just above the Fermi level, which closes any real gap or makes it far too narrow."], "on_the_method": {"known_error": "None applies, since it gives no value."}}, "run_times": {"this_property": ["The learned potential PET-OMat, first guess at the structure, which DFT may not use (20 atoms): 9 s on 4 vCPUs (Intel Xeon).", "The learned potential PET-OMat, screening and relaxations of candidate slabs, 5 runs: from 71 s (at most 96 atoms, 1 face) to 4.3 min (at most 96 atoms, 11 faces) on 16 vCPUs, summing to 12 min.", "r²SCAN single point, 14 runs (spin-polarised): from 19 s (20 atoms, 120 k-points) to 42 min (120 atoms, 54 k-points, cell with vacuum) on 16 vCPUs, summing to 85 min.", "r²SCAN relaxation in a fixed cell, 8 runs (spin-polarised, cell with vacuum): from 3.0 min (80 atoms, 9 k-points, 6 steps) to 15 min (120 atoms, 24 k-points, 6 steps) on 16 vCPUs, summing to 56 min.", "r²SCAN single point with band energies, 4 runs (spin-polarised): from 8 s (10 atoms, 5×5×5 k-mesh, bands at 1 k-point) to 21 min (120 atoms, 54 k-points, bands at 17 k-points, cell with vacuum) on 16 vCPUs (AMD EPYC), summing to 43 min.", "r²SCAN single point with band energies (10 atoms, 60 k-points, bands at 1 k-point, spin-polarised): 18 s on 4 vCPUs (AMD EPYC).", "HSE06 single point with band energies (10 atoms, 60 k-points, bands at 9 k-points, spin-polarised): 52 s on 16 vCPUs (AMD EPYC).", "HSE06 single point, 2 runs (8 k-points, spin-polarised, cell with vacuum): 9.4 min (60 atoms) and 12 min (80 atoms) on 32 vCPUs.", "HSE06 single point (80 atoms, 4 k-points, spin-polarised, cell with vacuum): 11 min on 16 vCPUs (AMD EPYC).", "Together these used 67 vCPU-hours.", "These runs were for 3 cuts of its faces together."]}}